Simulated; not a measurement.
{"step": "Si–H + NH₃ → Si–NH₂ + H₂", "site": "a dangling bond on Si, backed by two Si and one Ge (a model of the Pb1 centre)", "place": "1.0 Å into the Si₀.₇₅Ge₀.₂₅ from interface 1, strained Si₀.₇₅Ge₀.₂₅(001) under SiO₂", "stack": "SiO₂ on strained Si₀.₇₅Ge₀.₂₅(001)", "series": ["a molecule that takes the H off one passivated site (at H109, a dangling bond on Si, backed by two Si and one Ge (a model of the Pb1 centre)) in a stack of SiO₂ on strained Si₀.₇₅Ge₀.₂₅(001), by the molecule", "the step X–H + NH₃ → X–NH₂ + H₂ (X is the site's own atom), at the dangling bonds in a stack of SiO₂ on strained Si₀.₇₅Ge₀.₂₅(001)"], "model": "The clean cell has 208 atoms and is 10.9 × 10.9 Å in the plane. It repeats 18 Å of Si₀.₇₅Ge₀.₂₅ and 12 Å of amorphous SiO₂, with no vacuum. In the plane the Si₀.₇₅Ge₀.₂₅ has r²SCAN's lattice constant of Si (a = 5.444 Å). The alloy is ordered, but its atoms that bond to the film's anions are all Si, and so are those that bear H. Its band edges are those of a 16-atom cell of another order, which in r²SCAN lay within 0.06 eV (about 10% of the gap) of the mean of six random 64-atom ones. The film is one small, fully bonded network of about 2.2 g/cm³, which stands in for the glass. The channel's atoms with one, two and three bonds to O number 2, 5 and 2 at interface 1, and 2, 5 and 0 at interface 2. The cell has the bonds of a model of SiO₂ on Si(001). That is one of 48 networks that were annealed by switching bonds under a model of springs, with six H atoms on chosen sorts of site. The learned potential PET-MAD relaxed the lowest, and r²SCAN chose among eight for a low energy, a clean gap, a small field in the channel and a usual density. The cell was aged until 47 anneals and pushes with PET-MAD proposed nothing that r²SCAN put 0.01 eV lower. r²SCAN then relaxed its atoms and its period. A real interface has many local structures, and this is only one. The disorder of so small a cell leaves a built-in field of about 0.5 V/nm in the film, in HSE06, which shifts its levels with depth. The alloy's order has two planes of pure Si and two of half Ge in turn, which a trend with depth will follow. The three planes beside interface 2 have no Ge.", "method": "Plane-wave PAW DFT in our DFT code, with waves that fade out about a cutoff of 510 eV and end at 561, the one k-point (¼, ¼, ¼) and 0.01 eV of Gaussian smearing. A model of springs sketched routes for this step, with its possible partners and the sides from which they meet. PET-MAD and another learned potential followed those, and proposed 5 routes. The meta-GGA r²SCAN took a single point at each one's top, and relaxed the ends of each, with all atoms free in a fixed lattice. It ran a climbing-image nudged elastic band of five inner images on 2 of them, and the one with about the lowest top is given, with a preference for the named bonds and for low ends. The screened hybrid HSE06 then relaxed that route's ends and band again. The values in the double range-separated hybrid HISS are single points on HSE06's structures. The values in r²SCAN+rVV10 and the GGA RPBE are single points on r²SCAN's structures. The periodic images of each stage's fitted dipole are removed by this study's own model of layered dielectrics. Every functional's start, top and end were solved with a search for lower electronic states. This is one step at one site of one model, and another mechanism can be lower. The energies have no vibrations, tunnelling or temperature.", "known_errors": "Against 10 measured activation energies of H₂'s reaction with dangling bonds and of the H's loss, with zero-point terms, HSE06 was 0.35 eV off on average (16% of their size). That missed our marks, but beat predicting no change between like cases. The others' mean misses were: HISS 0.36 eV (17%), r²SCAN 0.39 eV (18%). At the Si and Ge of a channel, its barriers counted from H₂ in the gas were on average 0.33 eV too low (21%), and its energies to free an H atom 0.48 eV too high (18%). Some of the measured barriers count from H₂ dissolved in the oxide, which could move that first error by 0.1 eV (6%) either way. Those are all in Si, SiGe, SiC or SiO₂, and no other material's, passivant's or step's energy was checked. In 162 cases drawn at random, a wider search from another seed found a top over 0.1 eV lower in r²SCAN for 11, by up to 1.05 eV (65% of its barrier). In 124 cases, VASP's r²SCAN barrier on the same structures differed by 0.01 eV on average (0.9%).", "notes": ["In HSE06 and r²SCAN the step between the relaxed ends differs from its name, as Si125–N210 also forms.", "In HSE06 and r²SCAN the program warned that an end may lie above its minimum, which would make the barrier from it too low.", "In HSE06 the path dips at least 0.19 eV under its start on that side of the top, so the barrier from that dip is higher."], "conventions": "The reaction energy is the end's less the start's. Each is this route's own local minimum, with the reactants or the products side by side, and their lowest form can lie well under it. Atoms keep their numbers in the clean stack, but for added ones and the site's own H, which follow those, and z runs across the layers. Each near atom is given in one periodic image, so a bond may cross the cell's edge. An IAO charge is an atom's charge in our DFT code's intrinsic atomic orbitals.", "bonds_in_HSE06": {"broken": ["Si102–H209", "N210–H213"], "formed": ["Si102–N210", "Si125–N210", "H209–H213"]}, "barrier_eV": {"HSE06": 1.86, "HISS": 2.0, "r²SCAN": 1.89, "r²SCAN+rVV10": 1.86, "RPBE": 1.95}, "reverse_barrier_eV": {"HSE06": 1.7, "HISS": 1.83, "r²SCAN": 1.72, "r²SCAN+rVV10": 1.71, "RPBE": 1.68}, "reaction_energy_eV": {"HSE06": 0.17, "HISS": 0.17, "r²SCAN": 0.16, "r²SCAN+rVV10": 0.15, "RPBE": 0.27}, "eV over the neutral passivated site alone and NH₃ in the gas": {"start": {"HSE06": 0.05, "HISS": 0.0, "r²SCAN": -0.2, "r²SCAN+rVV10": -0.44, "RPBE": 0.41}, "top": {"HSE06": 1.91, "HISS": 2.0, "r²SCAN": 1.69, "r²SCAN+rVV10": 1.42, "RPBE": 2.35}, "end": {"HSE06": 0.21, "HISS": 0.17, "r²SCAN": -0.03, "r²SCAN+rVV10": -0.28, "RPBE": 0.67}}, "agreement_of_the_functionals": {"spread_of_the_barrier": "0.14 eV, or 8% of HSE06's barrier", "all_give_the_reaction_energy_one_sign": true}, "paths": {"HSE06": {"distance_along_it_angstrom": [0.0, 3.63, 6.65, 12.18, 16.86, 21.34, 26.29], "uncorrected_energy_eV": [0.0, 0.01, -0.19, 0.48, 1.34, 1.87, 0.17], "lengths_angstrom": {"Si102–H209": [1.47, 1.47, 1.47, 1.47, 1.53, 1.85, 3.51], "Si102–N210": [7.11, 5.92, 6.58, 4.09, 1.99, 1.87, 1.88], "Si125–N210": [5.51, 3.82, 5.01, 3.24, 3.29, 3.39, 1.92], "H209–H213": [5.44, 4.31, 5.27, 3.73, 3.08, 2.91, 0.74], "N210–H213": [1.01, 1.01, 1.01, 1.01, 1.02, 1.02, 2.91]}}, "r²SCAN": {"distance_along_it_angstrom": [0.0, 4.44, 7.7, 12.09, 16.92, 21.38, 26.34], "uncorrected_energy_eV": [0.0, 0.06, 0.02, 0.4, 1.33, 1.9, 0.16], "lengths_angstrom": {"Si102–H209": [1.47, 1.48, 1.47, 1.47, 1.51, 1.86, 3.48], "Si102–N210": [7.11, 5.08, 6.32, 4.33, 2.05, 1.88, 1.88], "Si125–N210": [5.55, 3.31, 4.45, 3.3, 3.28, 3.4, 1.93], "H209–H213": [5.36, 3.09, 5.31, 3.9, 3.22, 2.93, 0.74], "N210–H213": [1.01, 1.01, 1.01, 1.01, 1.02, 1.02, 2.93]}}}, "hydrogen's_vibrations_in_r²SCAN": {"moving_atoms_with_all_others_held": ["H209", "H213"], "harmonic_modes_per_cm": {"start": [601, 663, 833, 1236, 2256, 3437], "top": [538, 1051, 1128, 1182, 1236, 3322], "end": [268, 345, 418, 461, 514, 4387]}, "note": "The top's unstable mode needs atoms that are held here, so it isn't among these, and the top's zero-point term keeps a mode too many.", "zero_point_energy_to_add_eV": {"barrier": {"H": -0.035, "D": -0.025}, "reverse_barrier": {"H": 0.128, "D": 0.09}, "reaction_energy": {"H": -0.163, "D": -0.115}}}, "rates": {"about": "Estimates as (kT/h) exp(−barrier/kT), with any zero-point term above, and with no entropy or tunnelling. They are for atoms that already lie as at that end, so the supply of a reactant isn't in them. A barrier under 0.15 eV has none, nor has a path with no top between its ends, or an end that is held or that lies over a dip. The isotope ratio is from the harmonic partition functions of the modes above. An error of 0.1 eV is a factor of 18 at 125 °C, and of 6 at 400 °C.", "forward at 125 °C": {"log10_per_second": {"r²SCAN": -10.6, "r²SCAN+rVV10": -10.2, "RPBE": -11.3}, "spread_in_decades": 1.1, "rate_over_that_with_D_for_every_moving_H": 1.4}, "forward at 400 °C": {"log10_per_second": {"r²SCAN": -0.7, "r²SCAN+rVV10": -0.5, "RPBE": -1.2}, "spread_in_decades": 0.7, "rate_over_that_with_D_for_every_moving_H": 1.2}, "reverse at 125 °C": {"log10_per_second": {"HSE06": -10.2, "HISS": -11.9, "r²SCAN": -10.5, "r²SCAN+rVV10": -10.3, "RPBE": -10.0}, "spread_in_decades": 1.9, "rate_over_that_with_D_for_every_moving_H": 0.6}, "reverse at 400 °C": {"log10_per_second": {"HSE06": -0.5, "HISS": -1.5, "r²SCAN": -0.7, "r²SCAN+rVV10": -0.6, "RPBE": -0.4}, "spread_in_decades": 1.1, "rate_over_that_with_D_for_every_moving_H": 0.9}}, "electrons_in_HSE06": {"gap of Si₀.₇₅Ge₀.₂₅, eV": 0.91, "start": {"iao_charges": {"H209": -0.06, "N210": -0.87, "H211": 0.29, "H212": 0.29, "H213": 0.3, "Si102": 0.02}, "localised orbitals over the valence edge of Si₀.₇₅Ge₀.₂₅": [{"eV": -2.4, "spin": "both", "filling": 1.0, "largest_shares": {"N210": 0.64}}]}, "top": {"iao_charges": {"H209": -0.27, "N210": -0.7, "H211": 0.34, "H212": 0.32, "H213": 0.34, "Si102": 0.27}, "localised orbitals over the valence edge of Si₀.₇₅Ge₀.₂₅": [{"eV": -0.41, "spin": "both", "filling": 1.0, "largest_shares": {"H209": 0.14, "Si94": 0.1, "Si102": 0.09, "Si97": 0.04}}]}, "end": {"iao_charges": {"H209": 0.02, "N210": -0.78, "H211": 0.33, "H212": 0.33, "H213": -0.01, "Si102": 0.28}}}, "ends_in_HSE06": {"start": [{"atom": "H209", "bonds_angstrom": {"Si102": 1.473}}, {"atom": "N210", "bonds_angstrom": {"H213": 1.011, "H212": 1.011, "H211": 1.012}, "bond_angles_degrees": [106.3, 106.7, 107.7]}, {"atom": "H211", "bonds_angstrom": {"N210": 1.012}}, {"atom": "H212", "bonds_angstrom": {"N210": 1.011}}, {"atom": "H213", "bonds_angstrom": {"N210": 1.011}}, {"atom": "Si102", "bonds_angstrom": {"H209": 1.473, "Si97": 2.331, "Si94": 2.335, "Ge91": 2.365}, "bond_angles_degrees": [101.1, 109.1, 109.4, 111.0, 112.4, 113.2]}], "end": [{"atom": "H209", "bonds_angstrom": {"H213": 0.744}}, {"atom": "N210", "bonds_angstrom": {"H212": 1.02, "H211": 1.021, "Si102": 1.879, "Si125": 1.922}, "bond_angles_degrees": [104.7, 105.8, 106.5, 106.6, 106.6, 125.5]}, {"atom": "H211", "bonds_angstrom": {"N210": 1.021}}, {"atom": "H212", "bonds_angstrom": {"N210": 1.02}}, {"atom": "H213", "bonds_angstrom": {"H209": 0.744}}, {"atom": "Si102", "bonds_angstrom": {"N210": 1.879, "Si94": 2.353, "Si97": 2.371, "Ge91": 2.382}, "bond_angles_degrees": [101.2, 106.7, 107.4, 110.1, 114.3, 116.0]}]}, "near_atoms_in_HSE06_angstrom": {"start": {"H213": [1.31, 0.82, 4.68], "N210": [0.77, 1.54, 5.13], "H212": [-0.08, 1.67, 4.61], "H211": [1.31, 2.4, 5.03], "O173": [0.1, -1.15, 1.85], "Si102": [0.83, 1.25, -1.97], "O197": [1.94, -1.11, -0.13], "O171": [-2.42, -0.34, -0.52], "Si138": [1.68, -1.11, 1.45], "H209": [0.39, 1.63, -0.62], "O152": [-1.68, 2.12, 0.21], "Si97": [2.44, -0.36, -1.48], "O177": [2.34, 0.24, 2.01], "Si123": [-2.9, 1.04, 0.16], "Si94": [-0.86, 0.28, -3.25], "O191": [0.34, 4.06, 0.28], "Si125": [-1.23, 3.67, 0.46], "O108": [3.95, 0.25, -1.49], "O149": [-0.52, -1.42, 4.39], "Si124": [3.51, 0.98, 2.83], "Ge91": [1.85, 3.04, -3.13], "O203": [-4.21, 1.61, -0.57], "O201": [-1.5, 3.95, 2.05], "O166": [3.26, 2.59, 2.75], "O193": [-2.28, 2.22, 3.97], "O114": [3.41, 0.36, 4.32], "O190": [2.74, 4.84, -0.5], "Si99": [3.46, 4.2, -1.81], "O208": [4.67, 3.23, -1.28], "Si132": [-3.09, 1.15, 4.91], "Si98": [-5.04, 2.22, -1.84], "O182": [-2.09, 0.19, 5.72], "H115": [3.81, 0.8, 5.08], "O150": [0.0, -0.95, 6.88], "O147": [2.96, 4.34, 4.73], "O194": [-0.6, 3.51, 6.89], "O176": [0.77, 5.37, 5.61], "O162": [2.38, 0.3, 7.49]}, "top, those over 0.1 Å from the start": {"H213": [0.0, 0.0, 0.0], "N210": [0.31, 0.95, -0.22], "H212": [-0.53, 1.53, -0.08], "H211": [1.01, 1.23, 0.46], "O173": [0.18, -1.28, 1.77], "Si102": [1.04, 1.07, -1.93], "O197": [2.16, -1.15, -0.07], "O171": [-2.45, -0.23, -0.5], "Si138": [1.8, -1.21, 1.49], "H209": [2.48, 1.29, -0.79], "O152": [-1.9, 2.27, 0.23], "Si97": [2.68, -0.4, -1.44], "O177": [2.3, 0.19, 2.13], "Si123": [-3.07, 1.11, 0.16], "Si94": [-0.88, 0.38, -3.2], "Si125": [-1.35, 3.82, 0.46], "O108": [4.25, 0.04, -1.59], "Si124": [3.43, 0.96, 2.98], "O203": [-4.37, 1.63, -0.59], "O201": [-1.52, 4.06, 2.07], "O114": [3.19, 0.47, 4.49], "O182": [-1.98, 0.24, 5.75], "H115": [3.64, 0.9, 5.22], "O150": [0.13, -0.89, 6.79], "O147": [3.02, 4.28, 4.82]}, "end, those over 0.1 Å from the start": {"H213": [3.09, 2.09, 0.01], "N210": [0.18, 1.87, -0.13], "H212": [-0.23, 1.04, 0.29], "H211": [1.06, 2.04, 0.36], "Si102": [0.69, 1.4, -1.87], "O197": [1.96, -0.95, -0.05], "O171": [-2.62, -0.36, -0.48], "Si138": [1.63, -1.04, 1.52], "H209": [2.91, 2.48, 0.62], "O152": [-2.24, 2.19, 0.16], "Si97": [2.35, -0.24, -1.44], "O177": [2.12, 0.34, 2.17], "Si123": [-3.28, 1.0, 0.15], "Si94": [-0.97, 0.38, -3.19], "O191": [0.38, 4.32, 0.22], "Si125": [-0.99, 3.32, 0.34], "O108": [3.84, 0.39, -1.56], "Si124": [3.31, 0.95, 3.07], "Ge91": [1.75, 3.14, -3.1], "O203": [-4.6, 1.42, -0.66], "O201": [-1.15, 3.51, 2.0], "O193": [-2.21, 1.99, 3.93], "O114": [2.95, 0.54, 4.59], "O190": [2.77, 5.07, -0.6], "Si99": [3.42, 4.34, -1.89], "O208": [4.61, 3.35, -1.39], "Si132": [-3.02, 1.0, 4.92], "Si98": [-5.17, 2.26, -1.93], "O182": [-2.04, 0.08, 5.8], "H115": [3.47, 0.9, 5.31], "O150": [0.14, -0.97, 6.8], "O147": [3.13, 4.39, 4.76], "O194": [-0.47, 3.37, 6.79], "O176": [0.83, 5.29, 5.52]}}, "other_routes_in_r²SCAN": ["Its top lies 0.35 eV over the given one's, and in it Si99–N210 also breaks."], "run_times": ["r²SCAN relaxation in our DFT code (208 atoms): 37 s on 16 vCPUs (AMD EPYC).", "r²SCAN single point with a search for lower states in our DFT code, 4 runs (208 to 212 atoms): 80 to 124 s each on 16 vCPUs (AMD EPYC, Intel Xeon).", "sketches of the reaction's routes from a model of springs: 4 s on 2 vCPUs (AMD EPYC).", "searches for saddles and their ends with a learned potential, and not DFT (212 atoms): 90 s on one shared H100.", "r²SCAN single point in our DFT code, 5 runs (212 atoms): 28 to 72 s each on 16 vCPUs (AMD EPYC, AMD EPYC 9755, Intel Xeon).", "r²SCAN relaxation of a reaction's end in our DFT code, 10 runs (212 atoms): 70 to 323 s each on 16 vCPUs (AMD EPYC, AMD EPYC 9755, Intel Xeon, Intel Xeon 6975P-C).", "search of the reaction's routes with the learned potential PET-MAD (212 atoms): 682 s on 16 vCPUs (AMD EPYC).", "r²SCAN elastic band in our DFT code, 2 runs (212 atoms): 1,459 to 3,609 s each on 16 vCPUs (Intel Xeon).", "HSE06 relaxation in our DFT code (208 atoms): 221 s on 16 vCPUs (AMD EPYC).", "HSE06 single point with a search for lower states in our DFT code (208 atoms): 34 s on one H100.", "HSE06 relaxation of a reaction's end in our DFT code, 2 runs (212 atoms): 377 to 698 s each on 16 vCPUs (Intel Xeon).", "HSE06 elastic band in our DFT code (212 atoms): 4,940 s on 32 vCPUs (AMD EPYC).", "HSE06 single point with a search for lower states in our DFT code, 3 runs (212 atoms): 385 to 517 s each on 32 vCPUs (AMD EPYC).", "HISS single point with a search for lower states in our DFT code, 3 runs (212 atoms): 534 to 1,288 s each on 32 vCPUs (AMD EPYC, Intel Xeon).", "HISS single point with a search for lower states in our DFT code (208 atoms): 58 s on one H200.", "RPBE single point with a search for lower states in our DFT code, 4 runs (208 to 212 atoms): 51 to 126 s each on 16 vCPUs (AMD EPYC, Intel Xeon, Intel Xeon 6975P-C).", "r²SCAN+rVV10 single point with a search for lower states in our DFT code, 4 runs (208 to 212 atoms): 75 to 297 s each on 16 vCPUs (AMD EPYC, Intel Xeon).", "r²SCAN displacements of hydrogen in our DFT code, 3 runs (212 atoms): 363 to 752 s each on 16 vCPUs (Intel Xeon, Intel Xeon 6975P-C)."]}